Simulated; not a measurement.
{"formula": "Pd4SnSe8", "space_group": "F-43m", "property": "Mössbauer parameters", "of": {"nucleus": "119Sn"}, "method": {"name": "r²SCAN", "program": "dft", "known_error": "In our tests its isomer shifts missed 27 measured ones by 0.12 mm/s on average, and its splittings were typically a quarter off, and too large for tin(II)."}, "notes": ["The parameters are for atoms at rest. Velocities are for the γ ray of 23.87 keV.", "The isomer shift is against CaSnO₃ or SnO₂, from the density at the nucleus by a straight line that is fitted to the measured shifts of 27 sites. How well it ranks similar crystals hasn't been tested.", "The values leave out spin–orbit coupling."], "values": {"sites": {"Sn": {"isomer_shift_mm_per_s": 2.47, "quadrupole_splitting_mm_per_s": 0}}}, "structure": {"cell": {"a": 10.765}, "sites": [["Pd", "16e", 0.3813, 0.3813, 0.3813], ["Sn", "4a", 0, 0, 0], ["Se", "16e", 0.1419, 0.1419, 0.1419], ["Se", "16e", 0.6148, 0.6148, 0.6148]], "relaxed_in": "r²SCAN", "starting_structure": "a calculated one from the Alexandria database"}, "ground_state": {"method": "r²SCAN", "program": "dft", "energy_above_hull_meV_per_atom": 102, "magnetic_order": "none"}, "notes_on_the_results": {"notes": ["By Löwdin's projections, Sn's valence shell holds 1.51 s and 1.97 p electrons. These counts move charge from anions to cations, so they compare only between sites with like neighbours, and to about 0.03 electron. In a few test crystals an s electron was worth about +3.6 mm/s of shift, and a p electron −0.4."]}, "run_times": {"this_property": ["r²SCAN single point with electric field gradients, 2 runs (13 atoms): 38 s (7×7×7 k-mesh) and 60 s (9×9×9 k-mesh) on 4 vCPUs (Intel Xeon).", "r²SCAN single point (13 atoms, 7×7×7 k-mesh): 51 s on 4 vCPUs (Intel Xeon).", "Together these used 9.9 vCPU-minutes."]}}